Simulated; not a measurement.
{"formula": "CaYAuSn", "space_group": "F-43m", "property": "Bader charges", "method": {"name": "r²SCAN, with Bader's analysis of the density", "program": "our DFT code", "known_error": "In our tests on over 100 crystals, our DFT code's and VASP's mean charges of an element differed by 0.01 e in the median, and by about 0.3 e at most, in perchlorates, where our DFT code's match a calculation with all the electrons."}, "notes": ["A Bader charge is not an oxidation state: in a salt it's usually smaller, and in an alloy it also counts how the atoms share the space.", "Our own script averages the atoms' charges, and gives any maximum of the density on a bond between two like atoms of a non-metal or metalloid to those atoms.", "Electrons between the atoms, as in an electride, count as an atom's unless the density has a maximum there.", "The values leave out spin–orbit coupling."], "values": {"mean_charges_e": {"Ca": 1.37, "Y": 1.65, "Au": -1.46, "Sn": -1.56}, "mean_basin_volumes_Å3": {"Ca": 13.9, "Y": 17.3, "Au": 33.1, "Sn": 37.2}}, "structure": {"cell": {"a": 7.405}, "sites": [["Ca", "4a", 0, 0, 0], ["Y", "4b", 0.5, 0.5, 0.5], ["Au", "4c", 0.25, 0.25, 0.25], ["Sn", "4d", 0.75, 0.75, 0.75]], "relaxed_in": "r²SCAN", "starting_structure": "a calculated one from the Alexandria database"}, "ground_state": {"method": "r²SCAN", "program": "our DFT code", "energy_above_hull_meV_per_atom": 69, "magnetic_order": "none"}, "run_times": {"this_property": ["Our DFT code, r²SCAN single point with Bader charges (4 atoms, 13×13×13 k-mesh): 13 s on 4 vCPUs (AMD EPYC)."]}}